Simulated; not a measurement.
{"series": "S replaced by O (1 for each (1×1) cell), on bare (0001) faces of the class: layered", "what_changes": "the material, and with it the slab's cell and thickness", "about": "These values are gathered from the members' own records, and the series may have further members that aren't given here. A pair of members is compared in the methods that have both. The methods disagree on it if two put it in opposite orders, each by more than any stated margin, and it's otherwise too close to tell if one is within that margin. Signs are counted likewise. A percentage is null where the mean size is within the margin. Agreement between methods doesn't show that they're right.", "quantities": [{"quantity": "the mean energy of S(surface) + H₂O(g) → O(surface) + H₂S(g), in eV", "methods_and_checks": ["r²SCAN+rVV10, on the lowest structures that a search on learned potentials and DFT's relaxations found. A mean or a change counts from the starting surface. RPBE, rev-vdW-DF2 and HSE06 are single points on the r²SCAN+rVV10 structures and lattice, and of those only rev-vdW-DF2 has dispersion. The cell keeps the untreated lattice, so a modified layer can be strained. Energies have no zero-point, thermal or spin–orbit terms, and none is a barrier. These values haven't been checked against measurements."], "members": [{"member": "a monolayer of MoS₂, at 11.5 per nm²", "note": "The added atoms lie on the surface, and break none of its back bonds.", "r²SCAN+rVV10": 1.42, "RPBE": 1.17, "rev-vdW-DF2": 1.37, "HSE06": 1.68}, {"member": "a monolayer of WS₂, at 11.5 per nm²", "note": "The added atoms lie on the surface, and break none of its back bonds.", "r²SCAN+rVV10": 1.33, "RPBE": 1.07, "rev-vdW-DF2": 1.26, "HSE06": 1.53}], "agreement": {"margin": 0.03, "all methods": {"on_each_member's_sign": {"agree": 2, "disagree": 0}, "on_each_pair's_order": {"agree": 1, "disagree": 0}}, "RPBE against r²SCAN+rVV10": {"on_each_member's_sign": {"agree": 2, "disagree": 0}, "on_each_pair's_order": {"agree": 1, "disagree": 0}, "mean_difference": -0.255, "mean_absolute_difference_as_percent_of_the_mean_size": 18.5, "mean_absolute_difference_in_changes_between_members_as_percent_of_their_mean_size": 11.1}, "rev-vdW-DF2 against r²SCAN+rVV10": {"on_each_member's_sign": {"agree": 2, "disagree": 0}, "on_each_pair's_order": {"agree": 1, "disagree": 0}, "mean_difference": -0.06, "mean_absolute_difference_as_percent_of_the_mean_size": 4.4, "mean_absolute_difference_in_changes_between_members_as_percent_of_their_mean_size": 22.2}, "HSE06 against r²SCAN+rVV10": {"on_each_member's_sign": {"agree": 2, "disagree": 0}, "on_each_pair's_order": {"agree": 1, "disagree": 0}, "mean_difference": 0.23, "mean_absolute_difference_as_percent_of_the_mean_size": 16.7, "mean_absolute_difference_in_changes_between_members_as_percent_of_their_mean_size": 66.7}}}, {"quantity": "the rise of the vacuum level over the slab's inside, in eV", "methods_and_checks": ["r²SCAN+rVV10, on the lowest structures that a search on learned potentials and DFT's relaxations found. A mean or a change counts from the starting surface. RPBE, rev-vdW-DF2 and HSE06 are single points on the r²SCAN+rVV10 structures and lattice, and of those only rev-vdW-DF2 has dispersion. The cell keeps the untreated lattice, so a modified layer can be strained. Energies have no zero-point, thermal or spin–orbit terms, and none is a barrier. These values haven't been checked against measurements."], "members": [{"member": "a monolayer of MoS₂, at 11.5 per nm²", "r²SCAN+rVV10": 1.48, "RPBE": 1.38, "rev-vdW-DF2": 1.47, "HSE06": 1.7}, {"member": "a monolayer of WS₂, at 11.5 per nm²", "r²SCAN+rVV10": 1.33, "RPBE": 1.22, "rev-vdW-DF2": 1.32, "HSE06": 1.48}], "agreement": {"margin": 0.03, "all methods": {"on_each_member's_sign": {"agree": 2, "disagree": 0}, "on_each_pair's_order": {"agree": 1, "disagree": 0}}, "RPBE against r²SCAN+rVV10": {"on_each_member's_sign": {"agree": 2, "disagree": 0}, "on_each_pair's_order": {"agree": 1, "disagree": 0}, "mean_difference": -0.105, "mean_absolute_difference_as_percent_of_the_mean_size": 7.5, "mean_absolute_difference_in_changes_between_members_as_percent_of_their_mean_size": 6.7}, "rev-vdW-DF2 against r²SCAN+rVV10": {"on_each_member's_sign": {"agree": 2, "disagree": 0}, "on_each_pair's_order": {"agree": 1, "disagree": 0}, "mean_difference": -0.01, "mean_absolute_difference_as_percent_of_the_mean_size": 0.7, "mean_absolute_difference_in_changes_between_members_as_percent_of_their_mean_size": 0.0}, "HSE06 against r²SCAN+rVV10": {"on_each_member's_sign": {"agree": 2, "disagree": 0}, "on_each_pair's_order": {"agree": 1, "disagree": 0}, "mean_difference": 0.185, "mean_absolute_difference_as_percent_of_the_mean_size": 13.2, "mean_absolute_difference_in_changes_between_members_as_percent_of_their_mean_size": 46.7}}}]}